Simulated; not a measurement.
{"formula": "Ba3MgIrO6", "space_group": "R-3c", "property": "lattice thermal conductivity", "of": {"temperature_K": 300}, "method": {"name": "the phonons' Boltzmann equation with three-phonon, four-phonon and isotope scattering but none by spins, and wave-like tunnelling between branches, on forces from r²SCAN", "program": "The DFT code, phono3py 4.13 and FourPhonon 1.3, with our own scripts for the force constants", "known_error": "Our test against measurement left out runs that failed such a check."}, "notes": ["The crystal is taken as perfectly ordered, and any mixing of its elements on one kind of site, as in a solid solution, would usually lower the conductivity, and greatly if their masses differ widely.", "Wavevectors q are in the reciprocal axes of the conventional cell.", "The values leave out spin–orbit coupling.", "The remaining notes are on the crystal's structure and ground state.", "The ground state's two gaps alone don't show whether spin–orbit coupling has inverted the bands.", "The magnetic orders were compared without spin–orbit coupling, which is strong on Ir, and can change which is lowest.", "r²SCAN can choose the wrong magnetic order, or give one to a crystal that really has none."], "caution": "Some of these results are doubtful; see the notes after them.", "values": {"conductivity_W_per_m_K": null}, "structure": {"cell": {"a": 10.167, "c": 11.336}, "sites": [["Ba", "18e", 0.3632, 0, 0.25], ["Mg", "6a", 0, 0, 0.25], ["Ir", "6b", 0, 0, 0], ["O", "36f", 0.0172, 0.1615, 0.3845]], "relaxed_in": "r²SCAN", "starting_structure": "a guess, made by putting other elements into another crystal's structure, and relaxing or resizing it with learned potentials"}, "ground_state": {"method": "r²SCAN", "program": "dft", "energy_above_hull_meV_per_atom": 0, "magnetic_order": "ferromagnetic"}, "notes_on_the_results": {"notes": ["The conductivity isn't settled, since the fitted force constants miss the cubic forces by 46.4%, where the limit is 25%. That is a failure of the fit, which in a magnet or a metal can come of the electrons changing their state as the atoms move.", "The solution itself came to 2.20 W/(m K), as a mean over directions. That and the figures below may be far off, and count as no values. The force constants were fitted to the forces in 62 randomly displaced supercells, without the long-range forces of Born charges, for which the crystal's gap in r²SCAN is too narrow.", "By direction, the solution came to 1.80 W/(m K) in the plane of a and b, and 3.00 along c.", "The forces are those of the ferromagnetic state that was calculated, at 0 K. Its spins then have less symmetry than the crystal, so the fit averages the force constants over their domains, and misses the harmonic forces by 10.2%. Heat that the spins carry is left out, and so is their scattering of phonons. That scattering would lower the lattice's part, above all where the spins are disordered. In our test at 300 K, MnF₂, MnO and MnTe, and NiO and Fe₂O₃ with a U, came out at 0.7 to 1.4 times their measured conductivities, but Cr₂O₃ at 3.4 times.", "The heat capacity is 2.30 MJ/(m³ K). In displacements as large as classical thermal motion's, the cubic forces are 18% of the harmonic ones. The strongest bonds set that figure, which says little of a loosely held atom. Over all the modes, most of which carry little heat, the phonons' widths are on average 6.2% of their frequencies. Four-phonon collisions make 5% of the scattering of those that carry the heat.", "Half of the heat is carried by phonons below 60 cm⁻¹, and nine tenths below 240, in a spectrum that reaches 612. Half is carried by free paths of over 9.0 nm, in modes that hold 1.5% of the heat capacity. Half is carried by phonons that are faster than 2.5 km/s, and half by those that live longer than 3.6 ps. These medians follow whichever modes still carry the heat, so more scattering can raise them.", "By frequency, in steps of 50 cm⁻¹ from zero, the shares of the heat are 40, 31, 11, 4, 5, 3, 2 and 1%, with 4% above 400. By branch, counted from the lowest at each wavevector, the first 6 carry 13, 24, 26, 3, 1 and 1%, and the other 60 together 32%.", "These are the 8 modes with the largest shares of the heat on this mesh of 375 wavevectors, each with its number of equivalent wavevectors, its frequency, speed and lifetime, and their joint share: branch 3 at q = (1/5, 0, 0), ×6, 38 cm⁻¹, 4.7 km/s, 21 ps, 10.3%; branch 2 at q = (1/5, 0, 0), ×6, 18 cm⁻¹, 2.5 km/s, 26 ps, 3.6%; branch 3 at q = (1/5, 1/5, 0), ×6, 62 cm⁻¹, 4.0 km/s, 9.1 ps, 2.2%; branch 3 at q = (0, 0, 1/5), ×2, 30 cm⁻¹, 4.9 km/s, 14 ps, 2.0%; branch 2 at q = (1/5, 0, 1/5), ×6, 29 cm⁻¹, 3.5 km/s, 8.1 ps, 1.9%; branch 3 at q = (1/5, 1/5, 1/5), ×12, 63 cm⁻¹, 3.8 km/s, 4.5 ps, 1.9%; branch 3 at q = (0, 1/5, 1/5), ×6, 41 cm⁻¹, 4.2 km/s, 5.3 ps, 1.7%; branch 2 at q = (0, 1/5, 1/5), ×6, 27 cm⁻¹, 3.4 km/s, 7.7 ps, 1.7%. The modes nearest Γ also stand for the longer waves that the mesh misses, so their shares, and those of the lowest frequencies, depend on the mesh.", "It would be 4% higher without four-phonon scattering, the same with one isotope of each element, and 1% lower by relaxation times, which treat every collision as resisting the flow. Tunnelling between modes gives 21% of it, or 0.45 W/(m K), which is left out of the shares of the heat above. Our own correction for the longest sound waves, which phono3py's mesh samples poorly, gives 9% of the conductivity. In grains of 100 nm, whose walls scatter every phonon, it is 1.90 W/(m K), or 86% as much. That includes 0.46 W/(m K) of tunnelling, which was calculated again with the walls' scattering added to the modes' widths. Of the heat in those grains, tunnelling aside, half is carried below 65 cm⁻¹ and nine tenths below 282, and the lowest three branches carry 56%. With tunnelling, the conductivity within such a grain is 1.45 W/(m K) along a, 1.45 along b and 2.82 along c. Tunnelling isn't calculated again for the mean values without four-phonon scattering and with one isotope of each element, but is held at 0.45 W/(m K).", "By the fitted force constants, the lowest optical mode at Γ is 86 cm⁻¹, with 100% of its kinetic energy on Ba; and the lowest mode of the waves that double the cell, at q = (1/2, 0, 1/2), is 51 cm⁻¹, moving the atoms mostly perpendicular to c, with 64% of its kinetic energy on Ba, 21% on Ir and 11% on O. A mode can be low because its atoms are heavy, so these shares needn't show which atom is held most loosely.", "At 300 K its phonons are strongly damped. Heat then also shifts their frequencies, which is left out, and can change the value by a third or more.", "A separate calculation of its harmonic spectrum, by frozen waves, found no imaginary mode at its own wavevectors.", "The remaining notes are on the crystal's structure and ground state.", "A distortion to a lower symmetry strains the crystal by up to 0.9% and shifts atoms by up to 0.05 Å, which is averaged out in the structure that is given.", "Without a U, the gap in r²SCAN of a compound with moments on an open d shell can be several times too narrow."]}, "run_times": {"this_property": ["Drawing of randomly displaced supercells: 2 s on 4 vCPUs (AMD EPYC).", "r²SCAN single point, 68 runs (spin-polarised): from 59 s (66 atoms, 18 k-points) to 12 min (110 atoms, 36 k-points) on 16 vCPUs (AMD EPYC), summing to 4.2 h.", "phono3py and FourPhonon, phonon Boltzmann transport with three-phonon scattering and randomly sampled four-phonon processes, after a fit of force constants to given forces (22 atoms, 375 three-phonon q-points): 7.6 min on 16 vCPUs (AMD EPYC).", "Together these used 70 vCPU-hours."]}}